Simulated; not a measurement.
{"formula": "InPS4", "space_group": "I-4", "property": "an insulator's gap by self-consistent GW, with excitons in the screening", "method": {"name": "QSGW with the vertex, starting from the crystal as relaxed in r²SCAN", "program": "VASP 6.6.1; our DFT code", "as_run": ["QSGW with the vertex, by VASP on top of our DFT code's G₀W₀, on the structure that r²SCAN relaxed in our DFT code, without spin–orbit coupling or phonons. Starting from HSE06, the levels and orbitals are iterated in both G and the screening, first plainly and then with the attraction between electrons and holes in the screening."], "by_quantity": ["band gap, least direct gap: QSGW with the vertex"], "in_general": "Quasiparticle self-consistent GW, with a vertex that adds the attraction between electrons and holes to its screening, and so removes most of plain QSGW's excess. A like method missed measured gaps by 0.3 eV on average over 101 crystals (Großmann and colleagues, 2025). Spin–orbit coupling and phonons, which both narrow gaps, are left out. Our DFT code calculates the first step and VASP the further cycles. Our own scripts extrapolate the first step in plane waves and k-points, add the cycles' change, corrected for their coarse mesh, and interpolate onto denser bands.", "caveats": ["The vertex's step is from 8 k-points, with 21 filled bands and 59 empty ones. The numerical error is about ±0.18 eV, its largest part from the vertex's bands and cycles."]}, "notes": ["QSGW with the vertex, by VASP on top of our DFT code's G₀W₀, on the structure that r²SCAN relaxed in our DFT code, without spin–orbit coupling or phonons. Starting from HSE06, the levels and orbitals are iterated in both G and the screening, first plainly and then with the attraction between electrons and holes in the screening.", "The attraction between electrons and holes makes the electrons screen more strongly, and that is what narrows the gap."], "structure": {"cell": {"a": 5.757, "c": 9.043}, "sites": [["In", "2a", 0, 0, 0], ["P", "2c", 0, 0.5, 0.25], ["S", "8g", 0.1953, 0.2688, 0.3693]], "relaxed_in": "r²SCAN", "starting_structure": "a measured one from the Crystallography Open Database"}, "values": {"band_gap_by_QSGW_with_the_vertex_in_eV": 4.05, "least_direct_gap_by_QSGW_with_the_vertex_in_eV": 4.26}, "notes_on_the_results": {"notes": ["Band gap by QSGW with the vertex: 4.05 eV, indirect, from the zone-boundary point k = (0.5, 0.5, 0) to Γ. The least direct gap is 4.26 eV, at the zone-boundary point k = (0.5, 0.5, 0). Here k is in the reciprocal axes of the conventional cell.", "Between the two edge states HSE06 gives a gap of 3.50 eV, one step of GW from it gives 4.21, QSGW gives 4.52 and QSGW with the vertex gives 4.05.", "Spin–orbit coupling changes r²SCAN's gap by under 0.02 eV, which isn't included."], "on_the_method": {"uncertainty_of_the_calculation": {"band gap": "0.18 eV"}}}, "run_times": {"this_calculation": ["Our DFT code, G₀W₀@HSE06 quasiparticle energies with their ground state, 2 runs (6 atoms, 361 bands, 100 eV screening cutoff): 20 s (16 k-points) and 36 s (32 k-points) on 4 vCPUs (AMD EPYC).", "Our DFT code, G₀W₀@r²SCAN quasiparticle energies with their ground state, 4 runs (6 atoms, 4 k-points): from 5 s (361 bands, 100 eV screening cutoff) to 23 s (1,451 bands, 260 eV screening cutoff) on 4 vCPUs (AMD EPYC), summing to 46 s.", "Our DFT code, r²SCAN single point with band energies (6 atoms, 4×4×4 k-mesh, bands at 6 k-points): 4 s on 4 vCPUs (AMD EPYC).", "Our DFT code, r²SCAN+SOC single point with band energies (6 atoms, 4×4×4 k-mesh, with a search for the band edges over many further k-points): 6 s on 16 vCPUs (Intel Xeon)."]}}